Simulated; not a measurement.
{"formula": "FeSiO3", "space_group": "P2_1/c", "property": "relaxed structure and formation energy", "method": {"name": "r²SCAN+U (U = 2.5 eV on Fe)", "program": "dft", "known_error": "On oxides and halides with a U in our tests, it missed measured formation enthalpies by 0.03 eV per atom and volumes by 1% on average. Its competing phases and elements may have used any of our builds. Put on one zero, their energies agreed within 0.13 meV per atom in nine of ten, but about one magnetic run in fifty ended in another state."}, "notes": ["A learned potential took the relaxation's first steps, and DFT finished it. No distortion of lower symmetry was looked for, except any that an order of spins or orbitals brings, so the crystal may be unstable against one.", "The hull is built from a list of measured and predicted phases of these elements, in the same method. Most of those were relaxed by a learned potential and then loosely by DFT, which in a few left the potential's cell as it was.", "The energies of the metals with a U, and of O₂, F₂ and Cl₂, each have a shift that is fitted to measured formation enthalpies.", "A label such as Fe1 counts that element's sites, in the structure's order.", "The measured crystal that matches it was made under high pressure, and may be only metastable at normal pressure.", "The formation energy is relative to Fe's fitted energy, diamond Si and O₂'s fitted energy.", "The relaxed crystal is itself among the listed phases, one from the Materials Project.", "In our tests on oxides, the gap in r²SCAN with a U missed measured ones by 0.5 eV on average, and was about as often too wide as too narrow.", "r²SCAN+U can choose the wrong magnetic order, or give one to a crystal that really has none."], "caution": "Some of these results are doubtful; see the notes after them.", "values": {"formation_energy_eV_per_atom": -2.478, "energy_above_hull_meV_per_atom": 0, "band_gap_eV": 2.69, "gap_is_direct": true, "least_direct_gap_eV": 2.69, "density_g_per_cm3": 3.97, "volume_Å3_per_atom": 11.03, "magnetic_order": "antiferromagnetic", "kind_of_order_is_decided_in_this_method": true, "net_moment_μB_per_formula_unit": 0.0, "dimensions_of_bonding": 3, "is_polar": false, "nearest_neighbours_Å": {"Si–O": 1.6, "Fe–O": 1.99}, "neighbours": {"Fe1": "6 O (4 at 1.99 to 2.14 and 2 at 2.44 to 2.62 Å) [1 more O at 3.10 Å]", "Fe2": "6 O at 2.08 to 2.21 Å [FeO₆ octahedron, angles 81 to 97°]", "Si1 and Si2": "4 O at 1.60 to 1.67 Å [SiO₄ tetrahedron, angles 102 to 117°]", "O1 and O6": "2 Si at 1.64 to 1.67 Å (131 to 139° apart) and 1 Fe at 2.44 to 2.62 Å", "O2 and O4": "1 Si at 1.61 to 1.62 Å and 3 Fe at 2.11 to 2.21 Å", "O3 and O5": "1 Si at 1.60 to 1.61 Å and 2 Fe at 1.99 to 2.14 Å"}, "shortest_distances_of_other_pairs_Å": {"Fe–Si": 2.87, "Fe–Fe": 3.02, "Si–Si": 3.03}, "lowest_mixture_of_other_formulas": [{"formula": "Fe2SiO4", "space_group": "Pnma", "share_of_atoms": 0.7, "formation_energy_eV_per_atom": -2.203, "structure_is_from": "the Materials Project"}, {"formula": "SiO2", "space_group": "P3_221", "share_of_atoms": 0.3, "formation_energy_eV_per_atom": -3.12, "structure_is_from": "the Materials Project"}], "energy_above_that_mixture_meV_per_atom": 0}, "measured": ["Measured at an unlisted temperature: a = 9.458 Å, b = 9.081 Å, c = 5.235 Å and β = 103.21° (American Mineralogist 79, 1032, 1994; COD 9001627). That crystal was made under high pressure. The relaxed volume is 0.8% larger. In the measured cell, the relaxed fractional coordinates put the farthest atom 0.30 Å from its measured place.", "Measured: density 4.005 g/cm³ (clinoferrosilite, 298 K, X-ray diffraction).", "Measured: formation enthalpy -286 kcal/mol (clinoferrosilite).", "Measured: formation enthalpy -1195.1 kJ/mol (clinoferrosilite, 298.15 K).", "Measured on FeSiO3 (Pbca): volume 10.94 Å³/atom (diffraction)."], "structure": {"cell": {"a": 9.49, "b": 9.099, "c": 5.251, "beta": 103.27}, "sites": [["Fe", "4e", 0.243, 0.0125, 0.4697], ["Fe", "4e", 0.25, 0.6545, 0.4752], ["Si", "4e", 0.0527, 0.1665, 0.81], ["Si", "4e", 0.4531, 0.1612, 0.2469], ["O", "4e", 0.1044, 0.203, 0.1279], ["O", "4e", 0.123, 0.6659, 0.7655], ["O", "4e", 0.1319, 0.0197, 0.7471], ["O", "4e", 0.3724, 0.6587, 0.1875], ["O", "4e", 0.3718, 0.0051, 0.2097], ["O", "4e", 0.3942, 0.2318, 0.4932]], "relaxed_in": "r²SCAN+U (U = 2.5 eV on Fe)", "before_relaxation": {"source": "a calculated one from the Materials Project", "space_group": "P2_1/c", "cell": {"a": 9.587, "b": 9.227, "c": 5.315, "beta": 103.08}, "sites": [["Fe", "4e", 0.2483, 0.0123, 0.4737], ["Fe", "4e", 0.2477, 0.6537, 0.4777], ["Si", "4e", 0.0528, 0.166, 0.8094], ["Si", "4e", 0.4542, 0.1622, 0.2432], ["O", "4e", 0.103, 0.2038, 0.1259], ["O", "4e", 0.1229, 0.6624, 0.768], ["O", "4e", 0.1358, 0.0211, 0.7518], ["O", "4e", 0.371, 0.6616, 0.192], ["O", "4e", 0.3755, 0.0053, 0.2104], ["O", "4e", 0.3945, 0.2317, 0.4898]]}}, "notes_on_the_results": {"notes": ["Through its 6 O, Fe1 shares edges with 3 Fe and 1 Si, and corners with 6 Si. Through its 6 O, Fe2 shares edges with 5 Fe, and corners with 6 Si. Through its 4 O, Si1 shares corners with 7 Fe and 2 Si (Si–O–Si 131°). Through its 4 O, Si2 shares an edge with 1 Fe, and corners with 5 Fe and 2 Si (Si–O–Si 139°).", "Another structure of this formula, a measured one (COD 9006422) in space group Pbca, is level with the crystal, and has nearly the same volume.", "Occupations of the d shells' natural orbitals, out of 1 for each spin, with U = 2.5 eV on Fe: Fe1, majority 1.00 × 4, 0.98 and minority 0.99, 0.13, 0.06, 0.04 × 2; Fe2, majority 1.00 × 3, 0.99 × 2 and minority 0.98, 0.10, 0.09, 0.03 × 2.", "The electrons with a U may settle in several states, and this is the lowest that a search found in this cell.", "The band gap is direct, at Γ."]}, "run_times": {"relaxation_and_ground_state": ["The learned potential PET-OMat, first guess at the structure, which DFT may not use (40 atoms): 13 s on 4 vCPUs (Intel Xeon).", "r²SCAN+U single point, 60 runs (spin-polarised): from 11 s (40 atoms, 16 k-points, light settings) to 1.7 min (40 atoms, 84 k-points) on 16 vCPUs, summing to 23 min.", "r²SCAN+U single point, 3 runs (40 atoms, light settings): from 10 s (16 k-points) to 49 s (12 k-points, spin-polarised) on 4 vCPUs (AMD EPYC), summing to 97 s.", "r²SCAN+U search for the lowest filling of the orbitals, 2 runs (40 atoms, 6 k-points, spin-polarised, light settings): 84 s to 4.7 min each on 4 vCPUs (AMD EPYC).", "r²SCAN+U relaxation (40 atoms, 24 k-points, spin-polarised, 8 steps): 47 s on 16 vCPUs (AMD EPYC).", "r²SCAN+U single point with band energies, 2 runs (40 atoms, 84 k-points, spin-polarised): 65 s (bands at 10 k-points) and 2.2 min (bands at 66 k-points) on 16 vCPUs (AMD EPYC).", "Together these used 7.7 vCPU-hours."]}}